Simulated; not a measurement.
{"property": "core-level binding energies and their shifts (XPS)", "surface": "bare monoclinic HfO₂(001)", "species": "AlMe2(OiPr) (isopropoxodimethylaluminium), adsorbed whole. Its O is bonded to 1 Hf of the surface; its Al is bonded to 1 O of the surface. Within the slab 1 Hf–O bond opened and 1 Hf–O bond formed.", "structure_from": "r²SCAN+rVV10 in our DFT code relaxed it, after a search with a learned potential. It's the lowest structure found in which the adsorbate stays whole, but the search also met a lower product of a reaction. In that functional it lies at -4.21 eV from the clean slab and the free adsorbate.", "series": ["Core levels after adsorption of compounds of Al on bare monoclinic HfO₂(001), changing the ligands", "Core levels after adsorption of AlMe2(OiPr) on monoclinic HfO₂(001), changing how the surface is ended"], "slab": "The slab was cut from the bulk crystal, with 4 trilayers, of which the lowest is held. Its back is bare and relaxed. Here its cell has 65 O, 32 Hf, Al, 5 C and 13 H in all, on 1.06 nm², which makes 0.95 of the added species per nm². The clean face is metastable, as a rearranged form of a slab of 96 atoms lies about 0.4 eV lower in r²SCAN+rVV10.", "definition": "A binding energy is the energy that takes one electron out of that atom's core shell, with the other electrons relaxed and the nuclei held, as in the main line of an X-ray photoelectron spectrum (XPS). It counts from the clean face's vacuum level, with the substrate's own lines held where they are on the clean face, as spectra are aligned in practice. A measured spectrum counts from the sample's Fermi level, and so lies several eV lower, so it's the distances between the lines here, the substrate's included, that compare with one. A shift is this line less the other, so that a positive one is a higher binding energy. Its initial-state part is the change in the depth of the shell's Kohn–Sham level without a hole, and its final-state part is the rest, which is negative where the hole is better screened. Satellites, multiplets and vibrations are left out.", "method": "Plane-wave PAW DFT in VASP 6.6.1, in r²SCAN, HSE06 and PBEsol, all on that one structure, with a cutoff of 450 eV, real-space projectors, Gaussian smearing of 0.05 eV, the Γ point, and the Coulomb kernel cut off across the vacuum. The PAW files are O, Hf_sv_GW, Al_GW, C and H. Each energy is the difference of two self-consistent total energies, with and without the hole (ΔSCF). The hole is spherical and has no spin, and the rest of the core is frozen. The runs have no spin. The electron leaves the slab. Our own classical correction turns the thin slab, with a hole in every cell, into a thick solid with one hole. It treats the hole as a charge in a layered dielectric (after Komsa and Pasquarello, Phys. Rev. Lett. 110, 095505, 2013), whose permittivity is the slab's own answer to a field in r²SCAN. With a hole the bands' fillings are held, with few or no empty bands, so VASP's warnings of too few bands and of their order are expected. The energy is minimised until a step gains under 3 meV, or for at most 16 steps (twice, if those still gain over 30), in PBEsol from the ground state's orbitals, and then in each other functional from the last one's. That aims at the state which grows out of the ground state, though where the hole pulls an empty level down, electrons can drift into it. Charges are Bader's, from critic2, and count the hole's own. They're only a rough guide to a shift, since a hole makes its atom's basin swell, and the border between two atoms of one element moves easily. So a species' gain of Bader electrons overstates what the hole draws from the slab, most of all where its atom is bonded to the surface. A bond here is a distance within about 0.4 Å of the sum of two covalent radii.", "scale": "The calculation gives only differences, so each functional is made to match one measured line of each element, which no shift depends on: Al 2p3/2 at 72.7 eV from the Fermi level in aluminium (as given by Preobrajenski et al., 2021), with HSE06 made to match r²SCAN on AlCl3 gas instead; O 1s at 539.9 eV in H2O gas (as given by Ozaki et al., 2016); C 1s at 290.84 eV in CH4 gas (as given by Wang and Chong, 2025); Hf 4f7/2 at 14.2 eV from the Fermi level in hafnium (as given by the X-Ray Data Booklet), with HSE06 made to match r²SCAN on HfCl4 gas instead. ", "known_errors": "Our lab check was on OH, water and small molecules on oxides, half of them on TiO₂. r²SCAN missed 14 measured shifts between two lines of one element in one sample by 0.30 eV on average, or 11% of their mean size (HSE06 by 0.31 eV and PBEsol by 0.29 eV), and by 1.1 at most, and had the right sign in 14 of the 14 of 0.2 eV or more. It missed 4 distances between lines of unlike elements by 0.34 eV on average, or 0.16% (HSE06 by 0.26 eV and PBEsol by 0.53 eV), and by 0.5 at most. That met our own marks. It had no case like this one, with such a species on this sort of substrate, so these values' errors may be larger. A transition metal's own line in a compound is less sure: r²SCAN missed 6 measured shifts of Ti, Cr, Fe and Co between gases by 0.45 eV on average, or 18% (HSE06 by 0.30 eV). The scale of Al and Hf is set in a metallic crystal, and carries over to other materials less well. On such scales r²SCAN's binding energies of gases were off from measurements by -0.1 to +0.1 eV for Sn, -1.2 to -0.3 eV for Ti, -1.1 to -0.3 eV for Cr, +0.3 to +0.4 eV for Fe and +0.2 to +0.9 eV for Co (at most 0.3%), and no other element was tested. A distance between such a line and another element's has that error too, and shifts between like compounds should be surer. On the molecules by which we chose the PAW files, r²SCAN's shifts differed on average from those of all-electron PySCF, whose whole core relaxes, by 0.15 eV for Al (6%; 6 molecules; 0.09 eV in the final-state part alone), 0.03 eV for O (2%; 8 molecules; 0.05 eV in the final-state part alone), 0.05 eV for C (1%; 10 molecules; 0.03 eV in the final-state part alone) and 0.04 eV for Hf (2%; 3 molecules; 0.25 eV in the final-state part alone). In tests on a few insulators and semiconductors, a line moved by 0.03 eV on average and 0.16 at most with the holes twice as far apart, at the same coverage (21 holes, in PBEsol); by 0.03 eV on average and 0.10 at most with a thicker slab (9 holes, in PBEsol); by 0.01 eV on average and 0.08 at most with a finer k-mesh (15 holes, in PBEsol); by 0.03 eV on average and 0.13 at most with a cutoff of 600 eV and exact projectors (9 holes, in r²SCAN). Between our thin slabs of one compound, the distance of the substrate's own lines from each other varies by up to about 0.4 eV (0.7 in SrTiO₃). No shift of a surface species from a free molecule was checked against measurements, and such a one also has the error of the face's vacuum level. The lines are for this coverage, and include the field of the species in the other cells. In three PBEsol tests outside metals, a quarter of the coverage moved a line by 0.14 to 0.37 eV, or 14 to 27% of the species' change to the vacuum level. A line also depends on its structure: bonds 0.02 Å shorter moved one molecule's Hf 4f by 0.22 eV.", "substrate": {"about": "Its own lines are of a hole on one atom near the clean slab's middle, which is only 5 Å under its outermost atoms, moved by their initial-state shifts to the mean of that element's atoms there.", "binding_energy_eV": {"Hf 4f7/2": {"r²SCAN": 22.11, "HSE06": 22.1, "PBEsol": 21.76}, "O 1s": {"r²SCAN": 536.05, "HSE06": 536.04, "PBEsol": 536.18}}, "standard_deviation_of_those_atoms'_levels_in_r²SCAN_eV": {"Hf": 0.02, "O": 0.19}, "electronic_permittivity_in_the_slab's_middle_in_r²SCAN": 4.2, "change_of_the_vacuum_level_from_the_clean_face's_in_r²SCAN_eV": -0.34}, "lines": [{"line": "Al 2p3/2", "atom": "Al1", "which_is": "Al in AlMe2(OiPr), bonded to O and 2 C, and to O of the surface", "atoms_like_it_with_itself": 1, "bond_lengths_ang": {"O": [1.9], "C": [1.95, 1.99], "surface O": [1.79]}, "height_over_the_clean_face's_outermost_heavy_atom_ang": 1.5, "binding_energy_eV": {"r²SCAN": 78.45, "HSE06": 78.39, "PBEsol": 78.35}, "shifts": [{"from": "free AlMe2(OiPr)'s Al bonded to O and 2 C", "eV": {"r²SCAN": -0.99, "HSE06": -1.04, "PBEsol": -1.02}, "initial-state_part_in_r²SCAN_eV": 0.29, "final-state_part_in_r²SCAN_eV": -1.28}], "in_r²SCAN": {"bader_charge_without_and_with_the_hole_e": [2.37, 2.57], "species'_gain_of_bader_electrons_with_the_hole": 0.22, "correction_for_the_hole's_images_already_included_eV": 3.36}}, {"line": "O 1s", "atom": "O2", "which_is": "O in AlMe2(OiPr), bonded to C and Al, and to Hf of the surface", "atoms_like_it_with_itself": 1, "bond_lengths_ang": {"C": [1.49], "Al": [1.9], "surface Hf": [2.08]}, "height_over_the_clean_face's_outermost_heavy_atom_ang": 1.0, "binding_energy_eV": {"r²SCAN": 537.56, "HSE06": 537.55, "PBEsol": 537.63}, "shifts": [{"from": "the substrate's own line", "eV": {"r²SCAN": 1.51, "HSE06": 1.5, "PBEsol": 1.44}, "initial-state_part_in_r²SCAN_eV": 0.81, "final-state_part_in_r²SCAN_eV": 0.7}, {"from": "free AlMe2(OiPr)'s O bonded to C and Al", "eV": {"r²SCAN": 0.76, "HSE06": 0.8, "PBEsol": 0.71}, "initial-state_part_in_r²SCAN_eV": 2.23, "final-state_part_in_r²SCAN_eV": -1.47}], "in_r²SCAN": {"bader_charge_without_and_with_the_hole_e": [-1.32, -0.78], "species'_gain_of_bader_electrons_with_the_hole": 0.2, "correction_for_the_hole's_images_already_included_eV": 3.33}}, {"line": "C 1s", "atom": "C3", "which_is": "C in AlMe2(OiPr), bonded to 3 H and Al", "atoms_like_it_with_itself": 2, "bond_lengths_ang": {"H": [1.09, 1.09, 1.1], "Al": [1.95]}, "height_over_the_clean_face's_outermost_heavy_atom_ang": 2.9, "binding_energy_eV": {"r²SCAN": 288.49, "HSE06": 288.53, "PBEsol": 288.61}, "shifts": [{"from": "free AlMe2(OiPr)'s C bonded to 3 H and Al", "eV": {"r²SCAN": -1.08, "HSE06": -1.09, "PBEsol": -1.07}, "initial-state_part_in_r²SCAN_eV": -0.08, "final-state_part_in_r²SCAN_eV": -1.0}], "in_r²SCAN": {"bader_charge_without_and_with_the_hole_e": [-0.69, -1.38], "species'_gain_of_bader_electrons_with_the_hole": 0.12, "range_of_the_like_atoms'_initial-state_shifts_from_this_one_eV": [0.0, 0.2], "correction_for_the_hole's_images_already_included_eV": 3.58}}, {"line": "C 1s", "atom": "C4", "which_is": "C in AlMe2(OiPr), bonded to H, O and 2 C", "atoms_like_it_with_itself": 1, "bond_lengths_ang": {"H": [1.1], "O": [1.49], "C": [1.51, 1.51]}, "height_over_the_clean_face's_outermost_heavy_atom_ang": 2.3, "binding_energy_eV": {"r²SCAN": 292.12, "HSE06": 292.19, "PBEsol": 292.11}, "shifts": [{"from": "free AlMe2(OiPr)'s C bonded to H, O and 2 C", "eV": {"r²SCAN": 0.22, "HSE06": 0.25, "PBEsol": 0.17}, "initial-state_part_in_r²SCAN_eV": 1.35, "final-state_part_in_r²SCAN_eV": -1.13}], "in_r²SCAN": {"bader_charge_without_and_with_the_hole_e": [0.42, -0.61], "species'_gain_of_bader_electrons_with_the_hole": 0.14, "correction_for_the_hole's_images_already_included_eV": 3.47}}, {"line": "C 1s", "atom": "C5", "which_is": "C in AlMe2(OiPr), bonded to 3 H and C", "atoms_like_it_with_itself": 2, "bond_lengths_ang": {"H": [1.09, 1.09, 1.09], "C": [1.51]}, "height_over_the_clean_face's_outermost_heavy_atom_ang": 2.9, "binding_energy_eV": {"r²SCAN": 290.11, "HSE06": 290.12, "PBEsol": 290.11}, "shifts": [{"from": "free AlMe2(OiPr)'s C bonded to 3 H and C", "eV": {"r²SCAN": -0.18, "HSE06": -0.18, "PBEsol": -0.21}, "initial-state_part_in_r²SCAN_eV": 0.78, "final-state_part_in_r²SCAN_eV": -0.96}], "in_r²SCAN": {"bader_charge_without_and_with_the_hole_e": [-0.01, -1.11], "species'_gain_of_bader_electrons_with_the_hole": 0.11, "range_of_the_like_atoms'_initial-state_shifts_from_this_one_eV": [0.0, 0.2], "correction_for_the_hole's_images_already_included_eV": 3.58}}, {"line": "Hf 4f7/2", "atom": "Hf6", "which_is": "surface Hf bonded to 4 O, and to O of the species", "atoms_like_it_with_itself": 1, "bond_lengths_ang": {"O": [1.91, 1.95, 2.04, 2.24], "species O": [2.08]}, "height_over_the_clean_face's_outermost_heavy_atom_ang": -0.7, "binding_energy_eV": {"r²SCAN": 22.12, "HSE06": 22.13, "PBEsol": 21.78}, "shifts": [{"from": "the substrate's own line", "eV": {"r²SCAN": 0.0, "HSE06": 0.03, "PBEsol": 0.03}, "initial-state_part_in_r²SCAN_eV": -0.21, "final-state_part_in_r²SCAN_eV": 0.21}], "in_r²SCAN": {"bader_charge_without_and_with_the_hole_e": [2.56, 2.7], "correction_for_the_hole's_images_already_included_eV": 3.07}}, {"line": "O 1s", "atom": "O7", "which_is": "surface O bonded to 2 Hf, and to Al of the species", "atoms_like_it_with_itself": 1, "bond_lengths_ang": {"Hf": [2.03, 2.16], "species Al": [1.79]}, "height_over_the_clean_face's_outermost_heavy_atom_ang": -0.1, "binding_energy_eV": {"r²SCAN": 536.11, "HSE06": 536.08, "PBEsol": 536.2}, "shifts": [{"from": "the substrate's own line", "eV": {"r²SCAN": 0.06, "HSE06": 0.03, "PBEsol": 0.01}, "initial-state_part_in_r²SCAN_eV": -0.31, "final-state_part_in_r²SCAN_eV": 0.37}], "in_r²SCAN": {"bader_charge_without_and_with_the_hole_e": [-1.45, -0.86], "correction_for_the_hole's_images_already_included_eV": 3.12}}, {"line": "Hf 4f7/2", "atom": "Hf8", "which_is": "surface Hf bonded to 6 O", "atoms_like_it_with_itself": 1, "bond_lengths_ang": {"O": [2.04, 2.08, 2.09, 2.15, 2.16, 2.21]}, "height_over_the_clean_face's_outermost_heavy_atom_ang": -0.8, "binding_energy_eV": {"r²SCAN": 22.1, "HSE06": 22.09, "PBEsol": 21.75}, "shifts": [{"from": "the substrate's own line", "eV": {"r²SCAN": -0.02, "HSE06": -0.01, "PBEsol": -0.01}, "initial-state_part_in_r²SCAN_eV": -0.15, "final-state_part_in_r²SCAN_eV": 0.13}], "in_r²SCAN": {"bader_charge_without_and_with_the_hole_e": [2.65, 2.79], "correction_for_the_hole's_images_already_included_eV": 3.01}}], "agreement_of_the_functionals": {"shifts_whose_sign_they_agree_on": 6, "shifts_whose_sign_they_disagree_on": 0, "other_shifts_within_0.1_eV_of_zero_in_one_or_more": 3, "their_mean_span": "0.05 eV, or 9% of the shifts' mean size"}, "clean_face's_top_atoms'_binding_energies_in_r²SCAN_eV": ["O bonded to 2 Hf, 0.3 Å deep: 535.15", "Hf bonded to 5 O, 0.9 Å deep: 22.14", "Hf bonded to 6 O, 1.1 Å deep: 21.97", "O bonded to 3 Hf, 1.7 Å deep: 536.33", "O bonded to 4 Hf, 2.0 Å deep: 536.36", "O bonded to 4 Hf, 2.6 Å deep: 536.13"], "structure": {"about": "In Å, with z along the outward normal. The atoms with lines are numbered, and the rest of the species and the slab's nearest atoms follow.", "cell_ang": [[10.179, 0.0, 0.0], [0.0, 10.368, 0.0], [0.0, 0.0, 24.0]], "atoms": ["Al1 0.00 0.00 0.00", "O2 -1.61 0.90 -0.43", "C3 0.97 0.90 1.44", "C4 -2.33 0.93 0.88", "C5 -2.32 2.33 1.43", "Hf6 -2.50 1.53 -2.20", "O7 0.95 0.05 -1.52", "Hf8 2.57 1.25 -2.30", "H 1.16 1.95 1.20", "H 1.95 0.41 1.56", "H 0.49 0.86 2.42", "C -0.66 -1.86 0.23", "H -1.72 -1.96 -0.04", "H -0.60 -2.09 1.30", "H -0.11 -2.69 -0.24", "C -3.71 0.31 0.73", "H -4.19 0.26 1.71", "H -3.63 -0.71 0.34", "H -4.35 0.92 0.09", "H -1.74 0.28 1.54", "H -1.30 2.71 1.49", "H -2.92 3.00 0.81", "H -2.74 2.32 2.44", "O -3.73 2.75 -1.38", "O -1.11 2.62 -3.02", "Hf 0.83 -1.61 -2.66", "O -3.09 -0.12 -3.25", "O 1.55 2.79 -1.45", "O 3.93 2.61 -3.09", "O 4.22 0.06 -1.77", "O 2.18 -0.31 -3.72", "O 1.60 2.23 -4.03", "O -3.49 2.40 -4.02", "O 1.81 -2.93 -1.52", "O -3.62 -2.60 -1.45", "O -0.98 -2.49 -2.99", "O -0.87 5.27 -1.69", "Hf -2.32 -3.80 -2.33", "O -0.30 -0.47 -4.29", "Hf -4.71 -1.25 -2.55", "Hf -4.77 3.89 -2.63", "Hf -1.93 3.44 -4.92", "Hf 3.09 3.40 -4.89", "Hf 0.91 0.78 -5.29", "Hf 0.35 3.94 -2.52", "Hf -4.20 0.88 -5.28"]}, "run_times": ["the ground state of a slab in VASP, in PBEsol and then r²SCAN and then HSE06, with its answer to a field (116 atoms): 2,185 s on 16 vCPUs (Intel Xeon).", "a core hole of a slab in VASP, in PBEsol and then r²SCAN and then HSE06, 8 runs (116 atoms): 1,019 to 1,992 s each on 16 vCPUs (AMD EPYC, Intel Xeon)."]}